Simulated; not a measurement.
{"formula": "SnGeO3", "space_group": "R-3", "property": "lattice thermal conductivity", "of": {"temperature_K": 300}, "method": {"name": "harmonic phonons by finite displacements in r²SCAN", "program": "Our DFT code for the forces and phonopy 4.13 for the interpolation, with our own scripts for the force constants and sums", "known_error": "In our tests of r²SCAN, 11 of 136 crystals with a measured structure had an imaginary mode, and in 7 crystals whose lowest mode was at 20i to 73i cm⁻¹, VASP's lay within 9 cm⁻¹ of it."}, "notes": ["Wavevectors q are in the reciprocal axes of the conventional cell. After ≡ comes the shortest equivalent one.", "The values leave out spin–orbit coupling.", "The remaining notes are on the crystal's structure and ground state.", "The gap in r²SCAN is typically 20 to 30% too narrow, by our tests."], "caution": "The crystal's structure or ground state is in some doubt; see the notes after the results.", "structure": {"cell": {"a": 15.534, "c": 7.192}, "sites": [["Sn", "18f", 0.0308, 0.2475, 0.4791], ["Ge", "18f", 0.0372, 0.2202, 0.9798], ["O", "18f", 0.0056, 0.7443, 0.215], ["O", "18f", 0.0161, 0.4462, 0.8039], ["O", "18f", 0.0621, 0.8794, 0.9003]], "relaxed_in": "r²SCAN", "starting_structure": "a calculated one from the Alexandria database"}, "values": {"conductivity_W_per_m_K": null}, "ground_state": {"method": "r²SCAN", "program": "our DFT code", "energy_above_hull_meV_per_atom": 62, "magnetic_order": "none"}, "notes_on_the_results": {"notes": ["No conductivity was calculated, since the Boltzmann equation needs every phonon to be real.", "There are imaginary modes at 2 of the 4 wavevectors that were calculated. The lowest calculated mode is 31i cm⁻¹ at q = (0, 1/2, 1) ≡ (1/2, 1/2, 0). It has 69% of its kinetic energy on O and 23% on Sn. O moves furthest. So the crystal would distort at 0 K, unless zero-point motion prevents it. Heat can make such a structure stable, which harmonic phonons can't show. The interpolation between the waves goes down to 52i cm⁻¹, which may be its own error.", "The remaining notes are on the crystal's structure and ground state.", "Another structure of this formula, one from OQMD in space group R-3 too but with its atoms arranged differently, lies 61 meV per atom below the crystal."]}, "run_times": {"this_property": ["Our DFT code, r²SCAN single point, 138 runs: from 15 s (30 atoms, 56 k-points) to 90 s (60 atoms, 28 k-points) on 16 vCPUs, summing to 1.7 h.", "Our DFT code, r²SCAN DFPT permittivity and Born charges with their ground state (30 atoms, 32 k-points, further k-points of its own for the field's response): 34 s on 16 vCPUs (AMD EPYC).", "phonopy, phonon spectrum and thermal properties from given force constants (30 atoms): 11 s on 4 vCPUs (AMD EPYC).", "phonopy, phonon density of states from given force constants (30 atoms): 5 s on 4 vCPUs (AMD EPYC).", "Together these used 28 vCPU-hours."]}}